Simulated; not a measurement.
{"formula": "AlAs", "space_group": "F-43m", "property": "a dopant's or impurity's charge states, levels and formation energy", "of": {"defect": "Ge on Al's site"}, "series": ["Guests on Al's site in AlAs (F-43m)", "Ge on Al's site in different crystals"], "results": {"r²SCAN": {"method": {"name": "r²SCAN supercell at one k-point, searched from several starting structures in PBEsol, corrected for its size, and set against HSE06's band edges, with the energies of the states that are stable or nearly so from a larger supercell of 128 atoms", "program": "VASP 6.6.1 for the supercells and the alignment of the band edges, and our DFT code for the host's permittivities, gap in HSE06 and competing phases, with our own scripts for the search, the relaxations and the size correction", "known_error": "As it's run here, 16 levels of single donors were 0.12 eV from measured ones on average, or 39% of their mean depth. It gave no value for 4 more, which may be the harder ones. The tests of the method as it's run here weren't blind: the calculation, and our rules for which values count, were refined after results on those cases had been seen, though nothing was fitted to them. With earlier builds and no larger supercell, a blind test missed our pass mark on 20 donors, whose depths were 0.15 eV from measured ones on average (75% of the mean depth). Formation energies were checked only for 8 interstitial 3d metals in Si, and were 0.43 eV (16%) from measured ones on average, and mostly too low.", "formation_energies": "They are VASP's, all raised by 0.01 eV, which is our DFT code's difference from it on single points at a charge of +1, each with its own elements. That is because VASP's PAW files here are lighter."}, "values": {"host_band_gap_in_HSE06_eV": 2.09, "stable_charges": [1, 0], "further_charges_may_be_stable": true, "transition_levels": [{"charges": "+1/0", "above_valence_band_eV": null, "below_conduction_band_eV": null}], "formation_energy_with_fermi_level_at_valence_band_top_eV": {"+1": -0.71, "0": null, "-1": 3.26}, "formation_energy_with_fermi_level_in_mid_gap_eV": 0.33, "growth_for_these_energies": {"favours_the_defect": "most", "chemical_potentials_from_elements_at_0_K_eV": {"Ge": -0.05, "Al": -1.18}, "in_equilibrium_with": ["solid GeAs from the Materials Project"]}, "unpaired_electrons": {"+1": 0, "0": 1}}, "bader_charges": {"method": "Bader's partition of r²SCAN's density in our DFT code, on VASP's structures and spins, in units of e. They are usually much smaller than formal charges.", "by_the_cell's_charge": {"+1": {"guest": 0.56, "atom_that_it_replaces": 2.11, "nearest_neighbours": [{"element": "As", "count": 4, "mean_charge": -1.57, "in_the_perfect_crystal": -2.11}]}}}, "second_code": {"method": "Our DFT code repeated the stable states in r²SCAN as single points on VASP's structures and spins, with its own PAW files and its own energies of the elements. It then searched each for a lower electronic state, with the spin free and the atoms held. The structures, the band edges, any change in a larger supercell and any hydrogen-like estimate are taken from the first calculation, so those aren't checked. For a localised carrier only the closed shell at its structure was repeated, since its energy is taken from that.", "formation_energy_from_the_elements_in_mid_gap": {"VASP_eV": 1.46, "dft_eV": 1.46, "difference_as_percent": 0.5}, "search_by_charge": {"+1": "It found no state more than 0.05 eV lower."}}}, "HSE06": {"method": {"name": "HSE06 supercell at one k-point, with the atoms relaxed from where r²SCAN left them after a search in PBEsol, and corrected for its size, with r²SCAN's changes of energy in a larger supercell of 128 atoms", "program": "Our DFT code, after the semilocal runs in VASP 6.6.1, with our own scripts for the search, the relaxations and the size correction", "known_error": "As it's run here, 19 levels of single donors were 0.10 eV from measured ones on average, or 32% of their mean depth. It gave no value for 1 more, which may be the harder ones. The tests of the method as it's run here weren't blind: the calculation, and our rules for which values count, were refined after results on those cases had been seen, though nothing was fitted to them. With an earlier build of VASP, no larger supercell and the atoms held, a blind test missed our pass mark on 20 donors, whose depths were 0.13 eV from measured ones on average (59% of the mean depth)."}, "values": {"host_band_gap_eV": 2.09, "stable_charges": [1, 0], "further_charges_may_be_stable": true, "transition_levels": [{"charges": "+1/0", "above_valence_band_eV": 1.85, "below_conduction_band_eV": 0.24}], "capture_of_a_carrier": {"charge_before": 0, "captures": "hole", "zero_phonon_line_eV": 1.85, "relaxation_energy_eV": 0.23, "mean_phonon_energy_meV": 35, "huang_rhys_factor": 6.7, "classical_barrier_to_nonradiative_capture_eV": 2.82, "emission_peak_if_radiative_eV": 1.62, "emission_width_at_300_K_eV": 0.28}}}, "DD-RSH-CAM": {"method": {"name": "DD-RSH-CAM supercell at one k-point, with the atoms relaxed from where r²SCAN left them after a search in PBEsol, and corrected for its size, with r²SCAN's changes of energy in a larger supercell of 128 atoms", "program": "Our DFT code, after the semilocal runs in VASP 6.6.1, with our own scripts for the search, the relaxations and the size correction", "known_error": "As it's run here, 20 levels of single donors were 0.15 eV from measured ones on average, or 50% of their mean depth, and mostly too deep. The tests of the method as it's run here weren't blind: the calculation, and our rules for which values count, were refined after results on those cases had been seen, though nothing was fitted to them. With an earlier build of VASP, no larger supercell and the atoms held, a blind test missed our pass mark on 17 donors, whose depths were 0.19 eV from measured ones on average (79% of the mean depth)."}, "values": {"host_band_gap_eV": 2.23, "stable_charges": [1, 0, -1], "further_charges_may_be_stable": true, "transition_levels": [{"charges": "+1/0", "above_valence_band_eV": 1.96, "below_conduction_band_eV": 0.27}, {"charges": "0/-1", "above_valence_band_eV": 2.21, "below_conduction_band_eV": 0.03}], "capture_of_a_carrier": {"charge_before": 0, "captures": "hole", "zero_phonon_line_eV": 1.96, "relaxation_energy_eV": 0.23, "mean_phonon_energy_meV": 35, "huang_rhys_factor": 6.6, "classical_barrier_to_nonradiative_capture_eV": 3.23, "emission_peak_if_radiative_eV": 1.73, "emission_width_at_300_K_eV": 0.28}}}}, "agreement": "The functionals r²SCAN, HSE06 and DD-RSH-CAM agree that this defect can turn positive (a donor level), but not on whether it can also turn negative (an acceptor level): in r²SCAN and HSE06 it is stable at a charge of +1 and 0; in DD-RSH-CAM at +1, 0 and −1. A level counts here however deep it is, and needn't dope the crystal. Further charges may be stable in each. The one level that can be compared is (+1/0): HSE06 and DD-RSH-CAM put it 89% and 88% of the way up their gaps, and differ by 1% of the gap. Levels that aren't settled in r²SCAN are left out of this comparison, and may differ more. These results aren't independent: the hybrids start from r²SCAN's structures and spins, or from each other's, and try no other charge, and r²SCAN takes HSE06's band edges.", "formation_energy_from_the_elements_in_mid_gap": {"about": "The guest comes from its element at 0 K, and any atom that it replaces returns to its own, so no compound limits their chemical potentials. The Fermi level is in the middle of HSE06's gap, and each method has its own lowest charge there. The elements have r²SCAN's structures and magnetic orders in each method, but for weak moments and moves worth under 0.05 eV, and any change that r²SCAN found in a larger supercell is added in each. Unless it's noted otherwise, the r²SCAN and rev-vdW-DF2 values are VASP's, shifted by our DFT code's difference from it on single points in r²SCAN. The HSE06 value comes from the same code and supercells as its levels, with no dispersion forces. The rev-vdW-DF2 value comes from single points in VASP on r²SCAN's structures and spins, at each charge within 0.5 eV of the lowest in r²SCAN. HSE06's and rev-vdW-DF2's formation energies haven't been checked against measurements.", "r²SCAN": {"program": "VASP, shifted towards our DFT code", "charge": 1, "energy_eV": 1.46}, "HSE06": {"program": "our DFT code", "charge": 1, "energy_eV": 1.42, "by_charge_with_fermi_level_at_valence_band_top_eV": {"+1": 0.37, "0": 2.22}}, "rev-vdW-DF2": {"program": "VASP, shifted towards our DFT code", "charge": 1, "energy_eV": 1.29}, "agreement": {"on_the_sign": "they agree", "spread_eV": 0.17, "spread_as_percent_of_the_mean_size": 12}}, "explaining_quantities": {"about": "These are for the first supercell, and the charges that came out stable, except those whose energy is only an estimate. Each functional relaxes from the last one's structure, and stops once it's predicted to gain under 8 meV more (16 in r²SCAN, after its first step), so distances may be a few hundredths of an Å off its own minimum, or still the last one's. One k-point can split bonds that should be equal, by as much as 6% for a soft centre in a narrow gap, and so a splitting of that size doesn't show a real distortion. A guest's move off its site may be false too. Orbitals are Kohn–Sham ones at the supercell's one k-point, which misses the band edges, and count from that functional's own valence-band top with no correction for the cell's charge, so they aren't transition levels. The nearest atoms needn't all be bonded.", "host_band_edges_on_r²SCAN's_structure_with_the_mean_potentials_aligned": {"r²SCAN": {"valence_band_top_eV": 0.0, "conduction_band_bottom_eV": 1.81}, "HSE06": {"valence_band_top_eV": -0.24, "conduction_band_bottom_eV": 1.85}}, "host_static_permittivity_in_r²SCAN_principal_values": [10.2, 10.2, 10.2], "r²SCAN": {"moments_and_shares": "within VASP's atomic spheres", "nearest_atoms_of_the_replaced_atom_Å": {"As": [2.46, 2.46, 2.46, 2.46]}, "by_charge": {"+1": {"no_atom_moved_in_this_functional": true, "nearest_atoms_Å": {"As": [2.47, 2.48, 2.48, 2.48]}, "guest_off_its_site_Å": 0.04, "largest_move_of_a_host_atom_Å": 0.05, "the_cell's_moment_μB": 0, "highest_filled_orbital": {"eV": -0.12, "percent_on_the_guest": 1}, "lowest_empty_orbital": {"eV": 1.75, "percent_on_the_guest": 32}}, "0": {"is_settled": false, "nearest_atoms_Å": {"As": [2.52, 2.52, 2.54, 2.54]}, "guest_off_its_site_Å": 0.07, "largest_move_of_a_host_atom_Å": 0.13, "percent_of_the_trapped_carrier_on_the_guest": 31}}}, "HSE06": {"moments_and_shares": "Hirshfeld's and Voronoi's, in our DFT code", "nearest_atoms_of_the_replaced_atom_Å": {"As": [2.46, 2.46, 2.46, 2.46]}, "by_charge": {"+1": {"nearest_atoms_Å": {"As": [2.46, 2.46, 2.46, 2.47]}, "guest_off_its_site_Å": 0.02, "largest_move_of_a_host_atom_Å": 0.04, "the_cell's_moment_μB": 0, "highest_filled_orbital": {"eV": -0.18, "percent_on_the_guest": 1}, "lowest_empty_orbital": {"eV": 2.21, "percent_on_the_guest": 16}}, "0": {"no_atom_moved_in_this_functional": true, "nearest_atoms_Å": {"As": [2.51, 2.52, 2.52, 2.52]}, "guest_off_its_site_Å": 0.05, "largest_move_of_a_host_atom_Å": 0.1, "the_cell's_moment_μB": 1, "moment_on_the_guest_μB": 0.16, "highest_filled_orbital": {"eV": 1.67, "percent_on_the_guest": 17}, "lowest_empty_orbital": {"eV": 2.34, "percent_on_the_guest": 15}}}}, "DD-RSH-CAM": {"moments_and_shares": "Hirshfeld's and Voronoi's, in our DFT code", "nearest_atoms_of_the_replaced_atom_Å": {"As": [2.46, 2.46, 2.46, 2.46]}, "by_charge": {"+1": {"nearest_atoms_Å": {"As": [2.46, 2.46, 2.46, 2.47]}, "guest_off_its_site_Å": 0.02, "largest_move_of_a_host_atom_Å": 0.04, "the_cell's_moment_μB": 0, "highest_filled_orbital": {"eV": -0.19, "percent_on_the_guest": 1}, "lowest_empty_orbital": {"eV": 2.4, "percent_on_the_guest": 15}}, "0": {"nearest_atoms_Å": {"As": [2.51, 2.51, 2.52, 2.52]}, "guest_off_its_site_Å": 0.07, "largest_move_of_a_host_atom_Å": 0.1, "the_cell's_moment_μB": 1, "moment_on_the_guest_μB": 0.17, "highest_filled_orbital": {"eV": 1.69, "percent_on_the_guest": 17}, "lowest_empty_orbital": {"eV": 2.53, "percent_on_the_guest": 14}}, "-1": {"nearest_atoms_Å": {"As": [2.49, 2.49, 2.49], "Al": [3.02, 3.02, 3.04]}, "guest_off_its_site_Å": 1.41, "largest_move_of_a_host_atom_Å": 0.35, "the_cell's_moment_μB": 0, "highest_filled_orbital": {"eV": 0.63, "percent_on_the_guest": 23}, "lowest_empty_orbital": {"eV": 2.8, "percent_on_the_guest": 5}}}}}, "structure": {"host": {"relaxed_in": "r²SCAN", "relaxed_by": "our DFT code", "cell": {"a": 5.679}, "sites": [["Al", "4a", 0, 0, 0], ["As", "4c", 0.25, 0.25, 0.25]], "starting_structure": "a measured one from the Crystallography Open Database"}, "defect_in_r²SCAN": {"supercell_vectors_Å": [[-8.518, 0.0, 8.518], [0.0, 8.518, 8.518], [-8.518, 8.518, 0.0]], "the_16_nearest_atoms_from_the_guest_by_charge_Å": {"+1": [["As", -1.44, 1.4, -1.44], ["As", 1.42, -1.46, -1.41], ["As", -1.41, -1.46, 1.42], ["As", 1.45, 1.4, 1.45], ["Al", -2.85, 2.83, 0.03], ["Al", 0.04, 2.83, -2.85], ["Al", -2.84, -0.01, 2.86], ["Al", 2.86, -0.01, -2.84], ["Al", 2.87, 2.83, -0.02], ["Al", -0.02, 2.83, 2.87], ["Al", -2.85, -0.07, -2.86], ["Al", -2.84, -2.88, -0.03], ["Al", -0.03, -2.88, -2.84], ["Al", 2.87, -0.07, 2.86], ["Al", 2.85, -2.88, 0.04], ["Al", 0.05, -2.88, 2.85]], "0, not settled": [["As", 1.42, 1.53, 1.41], ["As", -1.43, 1.5, -1.44], ["As", -1.53, -1.38, 1.48], ["As", 1.48, -1.38, -1.53], ["Al", -0.03, -2.78, 2.83], ["Al", 2.84, -2.78, -0.04], ["Al", 2.82, 0.06, 2.81], ["Al", -2.88, -2.78, -0.01], ["Al", -0.01, -2.78, -2.88], ["Al", -2.84, 0.05, -2.85], ["Al", -0.03, 2.91, 2.82], ["Al", 2.83, 2.91, -0.03], ["Al", -2.9, 0.07, 2.85], ["Al", -2.85, 2.9, 0.0], ["Al", 0.0, 2.9, -2.86], ["Al", 2.86, 0.07, -2.9]]}}}, "notes": {"on all the methods": ["Charges from +1 to −1 were calculated, in a supercell of 54 atoms whose images lie 12.0 Å apart. There, at one mean-value k-point, away from Γ, VASP relaxed 33 defect structures with PBEsol, and then, with r²SCAN, the best at each charge that the defect held. A relaxation stops, often at its first step in the second functional, once it is predicted to gain under 4 meV more in the first or 8 meV in the second (16 after its first step), and that gain is counted. One that runs out of steps may have up to 50 meV left. The size correction (after Kumagai and Oba) uses a static permittivity of 10.3. Of the structures in PBEsol, 20 began from random distortions, at charges of +1, 0 and −1. Where PBEsol left other forms near the best there, the lowest few were relaxed in r²SCAN too. Last, two in PBEsol began from the best structure of a nearby charge. That stage found no clearly lower state that is counted.", "Only the nearest neighbours are listed, so longer bonds may be left out.", "Every value leaves out spin–orbit coupling, which in r²SCAN narrows the host's gap by 0.09 eV (5%).", "The host was relaxed with its symmetry kept. On a coarser k-mesh that both codes took, VASP's gap with the supercell's PAW files differs from our DFT code's in HSE06 by +0.011 eV (+0.5%), and in DD-RSH-CAM by +0.055 eV (+2.5%). The conduction-band bottom is set by our DFT code's gap, so depths below it from VASP's cells would change by as much against VASP's own.", "DD-RSH-CAM's share of exact exchange comes from the electronic permittivity in r²SCAN, and wasn't made self-consistent. Fitted to the screening in the random-phase approximation on r²SCAN's bands, its inverse range is 1.19 Å⁻¹.", "The search can still miss a lower structure. In 91 settled defects of a random sample, twelve further random starting structures at each charge that they held lowered the least energy at some Fermi level by over 0.1 eV in 11, in r²SCAN's first supercell. The median of those falls was 0.4 eV (17% of the gap), and the largest 1.9 eV. Counting unstable charges too, 27 of 424 states fell by over 0.1 eV. This record's values include no such further random structures.", "To scale any error here, 0.1 eV is 4.8% of this crystal's gap in HSE06. The tests and other runs of ours that the methods' notes cite mostly used earlier builds of the programs."], "on r²SCAN": ["Aligned by the mean electrostatic potential, HSE06's valence-band top lies 0.24 eV below r²SCAN's, and its conduction-band bottom 0.05 eV above r²SCAN's, whose gap is 1.81 eV with the supercell's settings. Unless it is said below, a deep level stays put while those edges move, so its depth changes by that edge's shift.", "With r²SCAN, VASP also relaxed the states that are stable or nearly so in a larger supercell, of 128 atoms whose images lie 16.1 Å apart, and corrected them likewise. That changed their energies by −0.01 eV at +1, +0.02 eV at 0 and +0.05 eV at 0 with the electron trapped. The results include those changes, while the structures and the relaxation that follows a capture are the first cell's. Any other charge takes the change of the nearest one that was repeated without a trapped carrier. Counting from the valence-band top, the first cell alone gave (+1/0) at 1.50 eV. Not all of that is settled.", "It isn't known whether the defect can turn negative.", "At a charge of +1, it has 4 As at 2.48 Å, where Al had 4 As at 2.46 Å. At a charge of 0 the defect has the localised electron. 31% of its orbital is on one Ge, with 50% in all on four As nearby. The Ge's 4 bonds to As, of 2.48 Å, lengthen by between 0.04 and 0.06 Å.", "At a charge of −1 it or the atoms near it can rearrange, but the best such structure that was found misses being stable by 0.33 eV where it comes nearest: it has 3 As at 2.50 Å and 3 Al at 3.02 to 3.04 Å, where Al had 4 As at 2.46 Å (of which 1 As is now 3.57 Å away), and lies 1.4 Å off the site.", "The following capture's numbers are only for information, and aren't settled, since the energy of one of its two charges isn't. At a charge of 0 the defect can capture a hole from the valence-band top, which frees 1.55 eV. The atoms then move, by 2.4 amu^½ Å in mass-weighted distance, and give 0.28 eV to phonons, so the emission peaks at 1.28 eV. Of that relaxation, 0.04 eV is the correction for the cell's size, mostly for the ions' polarisation beyond it. The motion and its forces are only those within the cell. By the forces that set off that motion, the phonons' mean energy is 33 meV, and so the Huang–Rhys factor is 8.3. That makes the band 0.23 eV wide at half its height in the cold, and 0.30 eV at 300 K. The two states' parabolas cross 1.5 eV up, which is the classical barrier to capture without light. Any error in HSE06's gap passes into these energies.", "At a charge of 0 the electron is loosely trapped. In our tests such ones came out up to 1.1 eV deeper than in HSE06, so that charge's energy and levels aren't settled.", "These numbers aren't settled, and are only for information. With the Fermi level at the valence-band top, the formation energy came out at 0.84 eV at a charge of 0. A localised carrier's energy is from an orbital of the distorted cell without it, and moves with its band edge from r²SCAN to HSE06. Counted from the valence-band top, the runs put the level (+1/0) at 1.55 eV.", "With the Fermi level less than 0.71 eV above the valence-band top its energy is below zero, so it would form until it had pushed the Fermi level back.", "The chemical potentials rest on energies at 0 K in r²SCAN, by our DFT code, of the elements, the host and any competing phases, each relaxed within its symmetry and searched for lower magnetic states in small cells. Those phases were picked from lists of known and predicted crystals by earlier calculations and learned potentials' estimates, so one may have been missed. Unmeasured cells that seem to be only the host with a little of the guest weren't counted.", "The formation energy depends only on the difference between the two chemical potentials, and other pairs may give the same."], "on HSE06": ["Our DFT code then relaxed the perfect cell and four of the defect's structures in HSE06, on the same lattice. The perfect cell's atoms hardly moved. The valence-band top is the perfect cell's highest level, moved by HSE06's step from its k-point to the true top, and the gap of 2.1 eV is HSE06's by our DFT code.", "At each structure's end our DFT code searched for a lower electronic state, with the net spin free. The atoms were held in that search, so it can miss a state that is lower only once they have moved. For the states that count it found none more than 0.03 eV lower.", "With r²SCAN, VASP also relaxed the states that are stable or nearly so in a larger supercell, of 128 atoms whose images lie 16.1 Å apart, and corrected them likewise. That changed their energies by −0.01 eV at +1 and +0.05 eV at 0. HSE06 wasn't run in that cell, and its energies at those charges are given the same changes. Any other charge takes the change of the nearest one that was repeated without a trapped carrier. Where its own electron is spread and not trapped, that state takes the change of the one without it.", "As the Fermi level rises through the gap, the defect's charge goes from +1 to 0. (+1/0) lies 1.85 eV above the valence-band top and 0.24 eV below the conduction-band bottom. No negative state was found to be stable in the gap (but no starting structure put a second electron into the first one's distortion).", "Counting from the valence-band top, the study from r²SCAN's energies, in the same gap, has (+1/0) at 1.55 eV. That study's energy at a charge of 0 isn't plain r²SCAN's, whose self-interaction tends to spread a carrier. The trapped electron's energy is taken from its orbital, as calculated in the same structure without that carrier. Not all of that study's levels are settled.", "At a charge of +1, it has 4 As at 2.46 Å, where Al had 4 As at 2.46 Å. At a charge of 0, with one unpaired electron and 61% of the atoms' spin on one Ge and four As, it has 4 As at 2.52 Å, where Al had 4 As at 2.46 Å.", "At a charge of −1 it can rearrange, but the best such structure that was found misses being stable by 0.02 eV where it comes nearest: it has 3 As at 2.49 Å and 2 Al at 3.02 Å, where Al had 4 As at 2.46 Å (of which 1 As is now 3.54 Å away), and lies 1.4 Å off the site.", "The defect's own relaxation in HSE06 gained 0.01 eV at +1, 0.00 eV at 0 and 0.01 eV at −1. With self-interaction taken out, the study in r²SCAN traps an electron 0.54 eV from the conduction-band bottom, at a charge of 0. Methods can differ by half an eV or more on such a carrier, even on one structure.", "At a charge of 0 the defect can capture a hole from the valence-band top, which frees 1.85 eV. The atoms then move, by 2.0 amu^½ Å in mass-weighted distance, and give 0.23 eV to phonons, so the emission peaks at 1.62 eV. Of that relaxation, 0.04 eV is the correction for the cell's size, mostly for the ions' polarisation beyond it. The motion and its forces are only those within the cell. By the forces that set off that motion, the phonons' mean energy is 35 meV, and so the Huang–Rhys factor is 6.7. That makes the band 0.21 eV wide at half its height in the cold, and 0.28 eV at 300 K. The two states' parabolas cross 2.8 eV up, which is the classical barrier to capture without light. Any error in HSE06's gap passes into these energies. Stiff modes rule the phonons' mean energy, so the Huang–Rhys factor is a lower bound. This hybrid's light, as it's calculated here, wasn't checked against measurement."], "on DD-RSH-CAM": ["Our DFT code then relaxed the perfect cell and four of the defect's structures in DD-RSH-CAM, on the same lattice. The perfect cell's atoms hardly moved. The valence-band top is the perfect cell's highest level, moved by DD-RSH-CAM's step from its k-point to the true top, and the gap of 2.2 eV is DD-RSH-CAM's by our DFT code. DD-RSH-CAM's share of exact exchange falls from 100% at short range to 12% at long range, which is the inverse of the crystal's electronic permittivity, and is half way between at 0.4 Å.", "At each structure's end our DFT code searched for a lower electronic state, with the net spin free. The atoms were held in that search, so it can miss a state that is lower only once they have moved. For the states that count it found none more than 0.03 eV lower.", "With r²SCAN, VASP also relaxed the states that are stable or nearly so in a larger supercell, of 128 atoms whose images lie 16.1 Å apart, and corrected them likewise. That changed their energies by −0.01 eV at +1 and +0.05 eV at 0. DD-RSH-CAM wasn't run in that cell, and its energies at those charges are given the same changes. Any other charge takes the change of the nearest one that was repeated without a trapped carrier. Where its own electron is spread and not trapped, that state takes the change of the one without it.", "As the Fermi level rises through the gap, the defect's charge goes from +1 to 0, then −1. (+1/0) lies 1.96 eV above the valence-band top and 0.27 eV below the conduction-band bottom. (0/−1) lies 2.21 eV above the valence-band top and 0.03 eV below the conduction-band bottom.", "Counting from the valence-band top, the study from r²SCAN's energies, in HSE06's gap of 2.1 eV, has (+1/0) at 1.55 eV. That puts (+1/0) 0.54 eV below HSE06's conduction-band bottom. That study's energy at a charge of 0 isn't plain r²SCAN's, whose self-interaction tends to spread a carrier. The trapped electron's energy is taken from its orbital, as calculated in the same structure without that carrier. Not all of that study's levels are settled.", "At a charge of +1, it has 4 As at 2.46 Å, where Al had 4 As at 2.46 Å. At a charge of 0, with one unpaired electron and 52% of the atoms' spin on one Ge and three As, it has 4 As at 2.51 Å, where Al had 4 As at 2.46 Å. At a charge of −1, it has 3 As at 2.49 Å and 2 Al at 3.02 Å, where Al had 4 As at 2.46 Å (of which 1 As is now 3.52 Å away), and lies 1.4 Å off the site.", "The defect's own relaxation in DD-RSH-CAM gained 0.01 eV at +1, 0.01 eV at 0 and 0.01 eV at −1. With self-interaction taken out, the study in r²SCAN traps an electron 0.54 eV from the conduction-band bottom, at a charge of 0. Methods can differ by half an eV or more on such a carrier, even on one structure.", "At a charge of 0 the defect can capture a hole from the valence-band top, which frees 1.96 eV. The atoms then move, by 2.0 amu^½ Å in mass-weighted distance, and give 0.23 eV to phonons, so the emission peaks at 1.73 eV. Of that relaxation, 0.04 eV is the correction for the cell's size, mostly for the ions' polarisation beyond it. The motion and its forces are only those within the cell. By the forces that set off that motion, the phonons' mean energy is 35 meV, and so the Huang–Rhys factor is 6.6. That makes the band 0.21 eV wide at half its height in the cold, and 0.28 eV at 300 K. The two states' parabolas cross 3.2 eV up, which is the classical barrier to capture without light. Any error in DD-RSH-CAM's gap passes into these energies. Stiff modes rule the phonons' mean energy, so the Huang–Rhys factor is a lower bound. This hybrid's light, as it's calculated here, wasn't checked against measurement.", "No starting structure put a second electron into the first one's distortion, so a state with two may lie lower than any here, which would deepen its level or add one.", "The level (0/−1) lies so near the conduction-band bottom that the charge −1 may not be stable."]}, "run_times": ["HSE06 single point, with a search for lower states, in our DFT code, 2 runs (54 atoms): 86 to 133 s each on 8 vCPUs (AMD EPYC, Intel Xeon).", "HSE06 relaxation, with a search for lower states, in our DFT code, 5 runs (54 atoms): 56 to 394 s each on 8 vCPUs (AMD EPYC, Intel Xeon).", "HSE06 band edges of the host in our DFT code (2 atoms): 4 s on 16 vCPUs (AMD EPYC).", "DD-RSH-CAM single point, with a search for lower states, in our DFT code, 2 runs (54 atoms): 57 to 137 s each on 8 vCPUs (AMD EPYC).", "DD-RSH-CAM relaxation, with a search for lower states, in our DFT code, 5 runs (54 atoms): 70 to 493 s each on 8 vCPUs (AMD EPYC, Intel Xeon).", "DD-RSH-CAM band edges of the host in our DFT code (2 atoms): 8 s on 16 vCPUs (AMD EPYC).", "HSE06 single point of a reference in our DFT code, 2 runs (1 to 2 atoms): 11 to 16 s each on 8 vCPUs (AMD EPYC).", "r²SCAN single point, with a search for lower states, in our DFT code, 3 runs (54 atoms): 31 to 84 s each on 8 vCPUs (AMD EPYC, Intel Xeon).", "r²SCAN single point of a reference in our DFT code, 2 runs (1 to 2 atoms): 2 to 4 s each on 8 vCPUs (AMD EPYC)."]}